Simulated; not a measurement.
{"formula": "NaGaSiO4", "space_group": "P6_3", "property": "dielectric response", "method": {"name": "r²SCAN perturbation theory, at 0 K", "program": "dft", "known_error": "In our tests against measurements, in r²SCAN, electronic permittivities of main-group and closed-shell compounds were typically 4% too high (65 crystals), and static ones under 20 were 4% off (85, mostly measured at room temperature)."}, "notes": ["The indices and the reflectance, at normal incidence, hold well below the gap and above the vibrations, and the polarisability is by Clausius and Mossotti's relation. A single permittivity is a mean over directions, and the single index and the reflectance follow from the mean electronic permittivity. The principal indices are listed lowest first, and the birefringence is their spread.", "Tensors have x along a and y in the plane of a and b, and a Born tensor is that of the atom at its site's listed position, with a row for each direction of the field. An element's sites are numbered in the structure's order.", "The listed frequencies are harmonic, at Γ and transverse, with each degenerate set given once. Stability away from Γ wasn't calculated.", "The static permittivity is for a cell that keeps its shape, so it leaves out any part from a piezoelectric strain.", "The remaining notes are on the crystal's structure and ground state.", "The gap in r²SCAN is typically 20 to 30% too narrow, by our tests."], "values": {"static_permittivity": 6.6, "electronic_permittivity": 2.57, "ionic_permittivity": 4.03, "refractive_index": 1.6, "principal_refractive_indices": [1.591, 1.609, 1.609], "birefringence": 0.019, "reflectance_below_the_gap": 0.054, "electronic_polarisability_Å3_per_formula_unit": 7.42, "static_permittivity_tensor": [[6.53, 0, 0], [0, 6.53, 0], [0, 0, 6.74]], "electronic_permittivity_tensor": [[2.59, 0, 0], [0, 2.59, 0], [0, 0, 2.53]], "born_charges_e": [{"site": "Na1", "mean": 1.14, "tensor": [[1.14, -0.02, 0], [0.02, 1.14, 0], [0, 0, 1.15]]}, {"site": "Na2", "mean": 1.14, "tensor": [[1.12, 0.01, 0], [-0.01, 1.12, 0], [0, 0, 1.19]]}, {"site": "Na3", "mean": 1.05, "tensor": [[1.09, 0.04, 0], [-0.04, 1.09, 0], [0, 0, 0.97]]}, {"site": "Ga", "mean": 2.75, "tensor": [[2.86, 0.13, -0.15], [-0.2, 2.7, -0.02], [0.18, 0.11, 2.69]]}, {"site": "Si", "mean": 3.05, "tensor": [[3.0, -0.44, 0.18], [0.34, 3.14, 0.27], [-0.38, -0.16, 3.01]]}, {"site": "O1", "mean": -1.76, "tensor": [[-1.66, 0.58, 0.23], [0.49, -2.26, -0.46], [0.31, -0.43, -1.35]]}, {"site": "O2", "mean": -1.72, "tensor": [[-2.35, 0.19, -0.46], [0.07, -1.4, 0.14], [-0.42, 0.21, -1.42]]}, {"site": "O3", "mean": -1.74, "tensor": [[-1.3, -0.04, 0.07], [-0.09, -1.23, -0.07], [0.18, 0.05, -2.69]]}, {"site": "O4", "mean": -1.69, "tensor": [[-1.75, -0.48, -0.01], [-0.63, -1.97, -0.27], [-0.17, -0.37, -1.35]]}], "infrared_active_frequencies_cm-1": [93, 107, 113, 120, 135, 139, 146, 155, 163, 168, 192, 196, 215, 230, 274, 276, 297, 306, 329, 335, 393, 412, 435, 447, 464, 477, 551, 577, 622, 633, 644, 652, 905, 912, 924, 931, 944, 946, 950, 1019], "permittivity_that_each_adds": [0.19, 0.41, 0.03, 0.12, 0.48, 0.15, 0.16, 0.01, 0.04, 0.37, 0.02, 0.1, 0.0, 0.06, 0.01, 0.01, 0.3, 0.12, 0.04, 0.41, 0.01, 0.04, 0.07, 0.07, 0.0, 0.01, 0.0, 0.0, 0.11, 0.08, 0.02, 0.02, 0.08, 0.04, 0.25, 0.06, 0.02, 0.07, 0.02, 0.0], "other_optical_frequencies_cm-1": [57, 62, 111, 112, 119, 131, 135, 157, 158, 176, 178, 183, 196, 200, 215, 230, 257, 272, 286, 301, 320, 324, 395, 405, 441, 443, 475, 481, 575, 581, 614, 636, 648, 673, 909, 917, 929, 935, 939, 954, 1022, 1030], "highest_polar_longitudinal_frequency_cm-1": 1038}, "structure": {"cell": {"a": 8.723, "c": 8.241}, "sites": [["Na", "2a", 0, 0, 0], ["Na", "2b", "1/3", "2/3", 0.0095], ["Na", "2b", "1/3", "2/3", 0.5866], ["Ga", "6c", 0.0288, 0.343, 0.3234], ["Si", "6c", 0.0257, 0.342, 0.7085], ["O", "6c", 0.0881, 0.5345, 0.7914], ["O", "6c", 0.1048, 0.2376, 0.8111], ["O", "6c", 0.1171, 0.3811, 0.5296], ["O", "6c", 0.1885, 0.7785, 0.1921]], "relaxed_in": "r²SCAN", "starting_structure": "a calculated one from the Materials Project"}, "ground_state": {"method": "r²SCAN", "program": "dft", "energy_above_hull_meV_per_atom": 0, "magnetic_order": "none"}, "notes_on_the_results": {"notes": ["Of the 4.03 that the ions add to the mean permittivity, 0.48 comes from the vibration at 135 cm⁻¹ (kinetic energy 76% Na and 14% O), 0.41 from that at 107 cm⁻¹ (49% O, 23% Ga, 14% Si and 14% Na) and 0.41 from that at 335 cm⁻¹ (42% O, 38% Ga and 19% Si). The lowest vibration that adds 0.1 or more is at 93 cm⁻¹ (75% O and 18% Ga), and adds 0.19. The polar vibrations' mean frequency, weighted by what each adds and taken over inverse squares, is 169 cm⁻¹.", "The lowest optical vibration's kinetic energy is 47% O, 28% Ga, 13% Na and 12% Si, and the highest one's 67% O and 33% Si."]}, "run_times": {"this_property": ["r²SCAN DFPT Γ-point phonons, permittivity and Born charges with their ground state (42 atoms, 3×3×3 k-mesh, further k-points of its own for the field's response): 2.0 min on 16 vCPUs (AMD EPYC)."]}}